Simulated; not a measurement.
{"formula": "KFe(CO)3(CN)3", "space_group": "R-3", "property": "orbital make-up of the electronic states", "method": {"name": "r²SCAN+rVV10, with Löwdin's projections of the states", "program": "our DFT code", "known_error": "In our tests on 61 crystals, our DFT code and VASP agreed within 0.05 eV on a centre and 1 point on a share nine times in ten, but another choice of orbitals often changes a share by 10 to 60% of itself, and typically moves a centre by 0.1 eV, or by 0.3 for an early metal's d and 0.7 for a metal's p."}, "notes": ["Our DFT code projects the states on free atoms' orbitals, made orthogonal by Löwdin's method, and our own script averages over energy, so counts and shares are approximate.", "A shell's centre is the mean energy of the middle 80% of its filled states, over all its element's atoms, and its marks are the means around their 10% and 90% points. Its count includes its share of the bonds, so a formally empty shell has one too.", "What a shell has below the lowest energy that is counted, as in the 2s bands of N, O and F, is left out, so its count can be short.", "Energies are from the valence-band top, and states are counted down to −12 eV, or −17 for K 3p. A shell may have gaps between its marks, so its centre is a mean and needn't be a level. Weight in a distant band can pull a mark far out, and the centre too.", "The shares of the highest filled and the lowest empty state are means over any states that are degenerate with them. Those within 0.3 eV can differ, since a flatter band nearby can outweigh that state.", "The rest of the states lies in shells that aren't named, such as most elements' outer s, or in no orbital, as between the atoms. Most metals' empty p shells aren't projected on, so their neighbours' counts and shares take in part of that weight.", "The remaining notes are on the crystal's structure and ground state.", "The gap in r²SCAN+rVV10 is typically 20 to 30% too narrow, by our tests."], "structure": {"cell": {"a": 6.718, "c": 36.778}, "sites": [["K", "6c", 0, 0, 0.1674], ["Fe", "6c", 0, 0, 0.4011], ["C", "18f", 0.0044, 0.2278, 0.5671], ["C", "18f", 0.0118, 0.2384, 0.3768], ["O", "18f", 0.0229, 0.3957, 0.3633], ["N", "18f", 0.0043, 0.3647, 0.5479]], "relaxed_in": "r²SCAN+rVV10", "starting_structure": "a measured one from the Crystallography Open Database"}, "values": {"filled_shells": {"K 3p": {"electrons_per_atom": 6.0, "centre_eV": -9.97, "lower_mark_eV": -10.1, "upper_mark_eV": -9.9}, "Fe 3d": {"electrons_per_atom": 6.8, "centre_eV": -1.67, "lower_mark_eV": -5.3, "upper_mark_eV": -0.1}, "C 2p": {"electrons_per_atom": 2.3, "centre_eV": -3.75, "lower_mark_eV": -6.6, "upper_mark_eV": -0.8}, "O 2p": {"electrons_per_atom": 4.4, "centre_eV": -5.77, "lower_mark_eV": -8.3, "upper_mark_eV": -3.3}, "N 2p": {"electrons_per_atom": 3.6, "centre_eV": -1.35, "lower_mark_eV": -3.0, "upper_mark_eV": -0.2}}, "shares_within_0.3_eV_of_the_valence_band_top_percent": {"Fe 3d": 56, "N 2p": 27, "C 2p": 10, "O 2p": 6, "the rest": 2}, "shares_within_0.3_eV_of_the_conduction_band_bottom_percent": {"C 2p": 51, "O 2p": 19, "Fe 3d": 18, "N 2p": 1, "the rest": 10}, "shares_of_the_highest_filled_state_percent": {"Fe 3d": 56, "N 2p": 27, "C 2p": 10, "O 2p": 5, "the rest": 2}, "shares_of_the_lowest_empty_state_percent": {"C 2p": 56, "O 2p": 20, "Fe 3d": 17, "N 2p": 1, "the rest": 7}}, "ground_state": {"method": "r²SCAN+rVV10", "program": "our DFT code", "energy_above_hull_meV_per_atom": 385, "magnetic_order": "none"}, "notes_on_the_results": {"notes": ["The highest energy at which K 3p holds most of the states is −9.86 eV, and the next band begins 0.45 eV above that.", "The remaining notes are on the crystal's structure and ground state.", "Its volume ends 7% smaller than in the measured structure from which it began. The calculation leaves out thermal and zero-point expansion."]}, "run_times": {"this_property": ["Our DFT code, r²SCAN+rVV10 single point with density of states (28 atoms, 5×5×5 k-mesh, 10×10×10 k-mesh for the density of states): 74 s on 16 vCPUs (Intel Xeon)."]}}